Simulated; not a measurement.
{"formula": "Zr2VZnN", "space_group": "P4/mmm", "property": "plasma frequency and Fermi velocity", "method": {"name": "r²SCAN", "program": "The DFT code and BoltzTraP2 26.3.1", "known_error": "In our tests on 28 metals, its plasma frequencies missed the measured ones by 13% in the median and were mostly too high, most of all in the magnets Fe and FeSn, at 1.7 and 2.6 times the measured."}, "notes": ["BoltzTraP2 interpolated the bands from 816 irreducible k-points. The sums over the Fermi surface are at 300 K, without spin–orbit coupling. The plasma frequency is Drude's, unscreened. All electrons are taken to have one mean free path λ, which isn't calculated. Correlations that make electrons heavier are left out.", "These are the figures of the magnetic order that is given, and can change much with that order."], "caution": "Some of these results are doubtful; see the notes after them.", "structure": {"cell": {"a": 4.486, "c": 3.902}, "sites": [["Zr", "2e", 0, 0.5, 0.5], ["V", "1a", 0, 0, 0], ["Zn", "1c", 0.5, 0.5, 0], ["N", "1b", 0, 0, 0.5]], "relaxed_in": "r²SCAN", "starting_structure": "a calculated one from the Alexandria database"}, "values": {"plasma_frequency_eV": 1.3, "rms_fermi_velocity_1e5_m_per_s": 2.65, "resistivity_times_mean_free_path_1e-16_ohm_m2": 83.8, "lowest_plasma_frequency_eV": 1.21, "highest_plasma_frequency_eV": 1.45, "resistivity_times_mean_free_path_along_best_axis_1e-16_ohm_m2": 62.3, "resistivity_times_mean_free_path_along_worst_axis_1e-16_ohm_m2": 101}, "ground_state": {"method": "r²SCAN", "program": "dft", "energy_above_hull_meV_per_atom": 45, "magnetic_order": "antiferromagnetic"}, "notes_on_the_results": {"notes": ["The plasma frequency is 1.21 eV in the ab plane and 1.45 along c, with a root mean square of 1.30. On their own k-mesh, these sums have 0.14 states per eV and atom at the Fermi level.", "The resistivity times λ is 101 × 10⁻¹⁶ Ω m² in the ab plane and 62.3 along c, with a harmonic mean of 83.8.", "In this method it has few carriers, whose number rests on a slight overlap of the bands, so these figures are only rough.", "The remaining notes are on the crystal's structure and ground state.", "Only some starts reach its moments, and DFT often gives such a metal moments that the real one lacks, so this one's may not be real.", "The ground state's bands, in r²SCAN, touch or overlap only slightly, and that functional can close a real gap."]}, "run_times": {"this_property": ["r²SCAN single point with band energies, 7 runs (10 atoms, 576 k-points, spin-polarised): from 9 s (bands at 60 k-points) to 59 s (bands at 320 k-points) on 16 vCPUs, summing to 4.0 min.", "BoltzTraP2, band interpolation and Boltzmann transport, 4 runs (10 atoms): from 3 s (12 bands, 60 irreducible k-points) to 8 s (14 bands, 816 irreducible k-points) on 4 vCPUs (AMD EPYC), summing to 18 s.", "Together these used 64 vCPU-minutes."]}}